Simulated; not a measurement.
{"formula": "Rb2YbMgAs2", "space_group": "P-4m2", "property": "refractive index and optical absorption", "method": {"name": "r²SCAN with spin–orbit coupling, by independent particles, with the shift that would give HSE06's gap without the coupling, and without excitons, local fields or phonons", "program": "dft"}, "notes": ["Optical spectrum by independent particles, in the DFT code with r²SCAN and spin–orbit coupling, on the structure that r²SCAN+rVV10 relaxed, without excitons, local fields or phonons. Each transition is smeared by 0.1 eV, which limits how well an onset is placed.", "The remaining notes are on the crystal's structure and ground state.", "r²SCAN binds trivalent Yb too weakly, by about 0.6 eV for each Yb atom beyond its usual error, and divalent YbCl₂ by 0.4, in our tests against measurement.", "r²SCAN puts ytterbium's filled 4f states too high, so the real gap may be much wider than r²SCAN's.", "The ground state's two gaps alone don't show whether spin–orbit coupling has inverted the bands.", "With spin–orbit coupling a gap in r²SCAN+rVV10 is usually too narrow, unless the bands are inverted, so it needn't be nearer the real one than the gap without."], "caution": "Some of these results are doubtful; see the notes after them.", "values": {"refractive_index_at_589_nm": null, "onset_of_direct_absorption_at_1_per_μm_eV": null}, "structure": {"cell": {"a": 4.793, "c": 8.044}, "sites": [["Rb", "2g", 0, 0.5, 0.3657], ["Yb", "1a", 0, 0, 0], ["Mg", "1b", 0.5, 0.5, 0], ["As", "2g", 0, 0.5, 0.814]], "relaxed_in": "r²SCAN+rVV10", "starting_structure": "a calculated one from the Open Quantum Materials Database"}, "ground_state": {"method": "r²SCAN+rVV10", "program": "dft", "energy_above_hull_meV_per_atom": 5, "magnetic_order": "none"}, "notes_on_the_results": {"notes": ["Since the unshifted direct gap with the coupling is so narrow, none of the figures in these notes is given as a value.", "Every transition is moved up by 1.00 eV, which without the coupling would make the least direct gap 1.26 eV, as in HSE06. The coupling narrows r²SCAN's least direct gap by 0.15 eV, to 0.10 eV, which the shift makes 1.10 eV. It narrows r²SCAN's band gap by 0.14 eV, and the same change turns the 1.22 eV in HSE06 into 1.08 eV.", "Averaged over polarisations, absorption reaches 1 per μm (10⁴ cm⁻¹) at 1.15 eV, which is 0.07 eV above the band gap of 1.08 eV, and 10 per μm at 1.41 eV. At 589 nm (2.10 eV) it is 16 per μm.", "Some polarisation reaches 1 per μm at 1.12 eV, and at 1.23 eV all of them do, a spread of 0.11 eV. By axis, it is first reached at 1.12 eV across c and 1.23 eV along c.", "Up to 8 eV, the mean ε₂, smoothed by 0.1 eV, has peaks of 8.0 at 1.6 eV and 11 at 4.8 eV.", "With the ions held, the mean permittivity is 7.57 in the static limit, for a long-wave index of 2.75 and a birefringence of 0.130. At 589 nm the mean refractive index is 2.14 (2.13 across c and 2.16 along c), with a birefringence of 0.037. That photon's energy lies above the direct gap, so the index there is the real part of a complex one, and can change fast with the wavelength. The mean index doesn't rise from 656 nm to 486, where it is 2.34 and 2.29, so it has no Abbe number.", "Sunlight (AM1.5G) offers 44.6 mA/cm² above the band gap of 1.08 eV, of which a film 500 nm thick on a mirror, with no reflection at its front, absorbs 42.3. With only the radiative loss of a perfect absorber with that gap, the film's efficiency would be 30.5%.", "Without the coupling, by the same functional and shift, absorption would reach 1 per μm at 1.51 eV, which is 0.29 eV above its band gap of 1.22 eV; at 589 nm the absorption would be 13 per μm and the index 2.68; the film's efficiency would be 27.2%.", "The shift exceeds the unshifted direct gap with the coupling, so the strength of the absorption near the edge is uncertain. With the coupling the unshifted direct gap is under 0.15 eV. In this sum one k-point at so narrow a gap stands for its whole cell of the mesh, or is missed, so the absorption near the edge and the permittivity can be out several times over. r²SCAN misplaces the f levels of Yb, so the transitions from or to them are unreliable."], "on_the_method": {"known_error": "Our tests don't cover a spectrum that fails its checks."}}, "run_times": {"this_property": ["r²SCAN single point, 2 runs (6 atoms): 13 s (192 k-points) and 16 s (75 k-points) on 4 vCPUs (Intel Xeon).", "r²SCAN single point with band energies, 2 runs (6 atoms, 128 k-points): 13 s (bands at 10 k-points) and 28 s (bands at 88 k-points) on 4 vCPUs (Intel Xeon).", "HSE06 single point with band energies (6 atoms, 108 k-points, bands at 5 k-points): 54 s on 16 vCPUs (AMD EPYC).", "r²SCAN+SOC single point with band energies (6 atoms, 96 k-points, with a search for the band edges over many further k-points): 7 s on 16 vCPUs (AMD EPYC).", "r²SCAN+SOC ground state and band symmetries (6 atoms, 144 k-points): 38 s on 16 vCPUs (AMD EPYC).", "r²SCAN+SOC single point with independent-particle optics (6 atoms, 245 k-points, 15,680-point k-mesh for the optics, 76 empty bands): 39 min on 32 vCPUs (Intel Xeon).", "r²SCAN single point with independent-particle optics (6 atoms, 245 k-points, 15,680-point k-mesh for the optics, 79 bands): 83 s on 16 vCPUs (AMD EPYC).", "r²SCAN single point with independent-particle optics (6 atoms, 192 k-points, 48-point k-mesh for the optics, 79 bands, k·p interpolation between the k-points): 37 s on 4 vCPUs (Intel Xeon).", "Together these used 22 vCPU-hours."]}}